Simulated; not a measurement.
{"material": "amorphous Zr₀.₉Mg₀.₁O₁.₉ on monolayer MoS₂", "family": "amorphous insulators on monolayer channels", "design": {"channel": "MoS2", "host": "Zr", "guest": "Mg", "share": 0.1, "nitrogen": 0}, "what": "one periodic stack of amorphous Zr₀.₉Mg₀.₁O₁.₉ and monolayer MoS₂, with two interfaces", "formula": "Mg4Mo12Zr35H8O78S24", "method": "A stack is periodic, with one perfect trigonal prismatic sheet of 12 formula units between the two faces of a film of the insulator. The film was melted and quenched alone by the learned potential PET-MAD, with every mass set to 25 u, and four hydrogens on each face, which extra anions balance (two H₂O in an oxide). Restraints kept it within 21 Å, the anions apart, and each hydrogen on an anion near its face. That potential, with D3's dispersion, laid the sheet on the film and set the stack's height. Then r²SCAN+rVV10 relaxed its atoms for up to about eight steps at Γ, and r²SCAN at one other k-point lined up the sheet and the film's middle by the potentials at their atoms. The insulator's edges are medians over 6 cells of the glass alone, which PET-MAD quenched and r²SCAN relaxed. They are from PBE0 with 1/ε∞ of exact exchange, in one snapshot of PET-MAD's zero-point and 300 K vibrations. The sheet is cut from the 2H crystal, as r²SCAN+rVV10 relaxes that. Its edges are the free sheet's in HSE06, each moved as spin–orbit coupling moves r²SCAN's. The code is our DFT code, but for the crystal, the spin–orbit shifts and the glass's ε∞, which are VASP's.", "check_against_measurements": {"summary": "This method failed its check, against 20 barriers for holes by photoemission on MoS₂ and WS₂ of one or more layers. A change of insulator was 1.31 eV off (root mean square), where 0.5 was allowed and predicting no change gives 1.28. The values were 1.0 eV off, and the worst, one each of TiO₂ and ZnO, 2.5 eV. Three changes of channel on silica were 0.95 eV off, against 0.57. Six conduction edges by internal photoemission were from 0.4 eV too low to 1.4 eV too high. These figures are from before hydrogen was tethered to the anions in the melt. The channel's gap, which the barrier for electrons subtracts, is unchecked, as are the density, the permittivity and the bonds.", "properties": {}}, "caveats": ["The barriers rest on the dipoles of the film's faces, which the potential and the assumed amount of hydrogen set, and the standard errors leave that out. The potential feels no long-range field, and nothing keeps a film unpolarised. So a stack's barriers are for the film's middle, between faces whose own can differ by 2 eV. An insulator that is grown on a sheet may meet it quite differently, and its screening of the sheet's gap isn't included.", "A stack has a gap if r²SCAN gives it over 0.3 eV at its one k-point. The others are averaged in, and the mean is unsound if they are the majority.", "By our own rule, a cell is partly crystallised if its cations' strongest Bragg peak is over half a perfect crystal's. Glassy ones have 0.15 to 0.4 of it, and some lie between.", "The hybrid's gaps of these glasses can miss those of real films by about 2 eV either way. Silica's is 9.9 eV against a measured 8.9 (Afanas'ev and Stesmans, 2000).", "The quick quench leaves defects in some films, such as molecules of water, or silicon with under four anions."], "against_photoemission": "This very pair wasn't compared. In the check's ZrO₂ on monolayer MoS₂, the barrier for holes is 1.51 eV below one group's measured value. In the check's ZrO₂ on multilayer MoS₂, the barrier for holes is 0.23 eV above one group's measured value. Those two groups' measurements conflict by about 1.7 eV, once the calculated change with thickness is allowed for. This design may miss by another amount.", "this_stack": {"electron_barrier_ev": 1.707, "hole_barrier_ev": 1.724, "r2scan_gap_at_one_k_point_ev": 2.137}, "mean_of_all_stacks": {"electron_barrier_ev": 2.022, "hole_barrier_ev": 1.409, "percent_with_a_gap": 100.0}, "partly_crystallised": false, "strongest_bragg_peak_of_the_cations": 0.264, "closest_pair_across_without_hydrogen": {"atoms": "S–O", "angstrom": 3.1}, "hydrogens_on_no_anion": 0, "oxygens_with_two_or_more_hydrogens": 0, "quench_ps": 14.4, "structure_from_learned_potential": {"lattice_angstrom": [[11.0, 0.0, 0.0], [-5.5, 9.526, 0.0], [0.0, 0.0, 25.698]], "sites_fractional": [["Mo", 0.1519, 0.6464, 0.0582], ["S", 0.8187, 0.313, 0.9977], ["S", 0.8193, 0.3133, 0.1187], ["Mo", 0.3181, 0.9794, 0.0581], ["S", 0.9861, 0.6461, 0.9976], ["S", 0.9859, 0.647, 0.1188], ["Mo", 0.1504, 0.144, 0.0571], ["S", 0.8196, 0.8135, 0.9972], ["S", 0.8178, 0.8121, 0.1165], ["Mo", 0.318, 0.4799, 0.0575], ["S", 0.985, 0.1469, 0.9969], ["S", 0.9857, 0.1463, 0.1181], ["Mo", 0.4854, 0.8136, 0.0579], ["S", 0.1514, 0.4803, 0.9975], ["S", 0.1521, 0.4798, 0.1186], ["Mo", 0.4853, 0.3118, 0.0577], ["S", 0.1524, 0.9786, 0.997], ["S", 0.1515, 0.9798, 0.1182], ["Mo", 0.6511, 0.6455, 0.0571], ["S", 0.3186, 0.3126, 0.9971], ["S", 0.3164, 0.3108, 0.1167], ["Mo", 0.8187, 0.9806, 0.0574], ["S", 0.485, 0.6471, 0.997], ["S", 0.4853, 0.6468, 0.1179], ["Mo", 0.6522, 0.1464, 0.0582], ["S", 0.3183, 0.8131, 0.9977], ["S", 0.319, 0.8135, 0.1187], ["Mo", 0.8198, 0.4799, 0.0582], ["S", 0.4855, 0.1454, 0.9976], ["S", 0.4852, 0.1463, 0.1186], ["Mo", 0.9867, 0.8128, 0.0576], ["S", 0.6525, 0.4781, 0.9976], ["S", 0.6516, 0.4801, 0.1183], ["Mo", 0.9855, 0.3131, 0.0579], ["S", 0.6515, 0.9803, 0.9974], ["S", 0.6524, 0.98, 0.1186], ["Zr", 0.5766, 0.5234, 0.6707], ["O", 0.3796, 0.6991, 0.4726], ["O", 0.2889, 0.068, 0.3797], ["Zr", 0.2096, 0.0279, 0.5181], ["Zr", 0.7399, 0.1755, 0.521], ["Zr", 0.3887, 0.7199, 0.6591], ["Mg", 0.1202, 0.503, 0.5953], ["O", 0.3562, 0.449, 0.4439], ["Zr", 0.6641, 0.8774, 0.587], ["Zr", 0.8011, 0.6105, 0.8365], ["O", 0.2423, 0.8998, 0.5736], ["Zr", 0.2884, 0.2226, 0.7349], ["O", 0.8938, 0.3544, 0.5622], ["O", 0.0912, 0.635, 0.5472], ["O", 0.6139, 0.7449, 0.5249], ["O", 0.5492, 0.6795, 0.6328], ["Zr", 0.952, 0.1392, 0.6382], ["O", 0.5596, 0.4058, 0.3933], ["Zr", 0.1953, 0.0869, 0.3104], ["O", 0.9796, 0.6459, 0.8665], ["O", 0.9498, 0.4979, 0.3346], ["O", 0.7608, 0.6728, 0.6892], ["O", 0.3388, 0.6599, 0.5782], ["O", 0.3864, 0.112, 0.7645], ["Zr", 0.6122, 0.2736, 0.7588], ["O", 0.1115, 0.1604, 0.6784], ["O", 0.7995, 0.9286, 0.6489], ["Zr", 0.6005, 0.5711, 0.3521], ["O", 0.163, 0.2738, 0.7822], ["Zr", 0.2099, 0.5199, 0.4255], ["O", 0.3292, 0.2942, 0.335], ["O", 0.0441, 0.8381, 0.6678], ["Zr", 0.5458, 0.3365, 0.5364], ["O", 0.0232, 0.7059, 0.2521], ["O", 0.6928, 0.6379, 0.8903], ["O", 0.1087, 0.001, 0.7515], ["Zr", 0.8671, 0.0401, 0.2857], ["O", 0.5913, 0.9702, 0.5152], ["O", 0.8088, 0.6673, 0.3546], ["O", 0.1166, 0.72, 0.7545], ["O", 0.7085, 0.3327, 0.4921], ["O", 0.3123, 0.1137, 0.6688], ["O", 0.8575, 0.033, 0.7382], ["O", 0.4, 0.1976, 0.4802], ["O", 0.1111, 0.1979, 0.2745], ["Zr", 0.2901, 0.8873, 0.3972], ["Zr", 0.5878, 0.8472, 0.4522], ["Zr", 0.7963, 0.7216, 0.4998], ["O", 0.6105, 0.4063, 0.6185], ["O", 0.8384, 0.2161, 0.6645], ["O", 0.35, 0.3926, 0.6756], ["Zr", 0.9153, 0.5076, 0.5042], ["Zr", 0.4136, 0.5531, 0.5196], ["O", 0.1494, 0.3856, 0.3665], ["O", 0.2805, 0.0324, 0.2565], ["O", 0.3461, 0.8214, 0.2886], ["O", 0.5929, 0.5209, 0.5033], ["Zr", 0.9708, 0.3334, 0.3226], ["Zr", 0.3655, 0.2812, 0.4151], ["O", 0.4381, 0.5889, 0.3127], ["O", 0.9633, 0.5426, 0.6382], ["Zr", 0.2659, 0.2466, 0.6185], ["O", 0.8671, 0.884, 0.2317], ["Zr", 0.6675, 0.0197, 0.7072], ["O", 0.0293, 0.5231, 0.4401], ["O", 0.8663, 0.2104, 0.2633], ["O", 0.9129, 0.1668, 0.8619], ["O", 0.1764, 0.4378, 0.5062], ["O", 0.8958, 0.1935, 0.4711], ["O", 0.6669, 0.8976, 0.2977], ["O", 0.5123, 0.3805, 0.7355], ["O", 0.1076, 0.7816, 0.3567], ["O", 0.4015, 0.4299, 0.2266], ["O", 0.5761, 0.7176, 0.3928], ["O", 0.1233, 0.1368, 0.4642], ["Zr", 0.9007, 0.8641, 0.719], ["O", 0.7965, 0.8869, 0.4554], ["Zr", 0.9228, 0.1997, 0.7889], ["O", 0.8423, 0.0782, 0.565], ["O", 0.7007, 0.4093, 0.8157], ["O", 0.3699, 0.161, 0.5736], ["Mg", 0.9404, 0.6145, 0.3898], ["Zr", 0.0242, 0.7435, 0.5958], ["O", 0.8637, 0.6276, 0.4552], ["Zr", 0.1435, 0.6663, 0.2986], ["Zr", 0.4281, 0.0502, 0.6246], ["O", 0.8359, 0.602, 0.5578], ["O", 0.1936, 0.5639, 0.6753], ["Zr", 0.0222, 0.5397, 0.7167], ["Zr", 0.0573, 0.2316, 0.5204], ["O", 0.8473, 0.76, 0.7846], ["Zr", 0.2719, 0.4039, 0.285], ["O", 0.005, 0.3956, 0.7663], ["O", 0.106, 0.3144, 0.5986], ["O", 0.3797, 0.391, 0.5625], ["O", 0.5023, 0.9233, 0.3964], ["Mg", 0.2876, 0.7715, 0.5266], ["Zr", 0.4838, 0.7908, 0.3306], ["Mg", 0.9351, 0.0686, 0.4231], ["O", 0.3186, 0.8669, 0.6689], ["O", 0.5197, 0.8263, 0.7208], ["O", 0.9001, 0.133, 0.3572], ["Zr", 0.767, 0.3484, 0.6358], ["O", 0.1394, 0.4841, 0.2741], ["O", 0.986, 0.9446, 0.3191], ["O", 0.9934, 0.8541, 0.5337], ["O", 0.2714, 0.6823, 0.3743], ["O", 0.7118, 0.1472, 0.7712], ["O", 0.549, 0.9357, 0.6255], ["O", 0.1114, 0.1063, 0.5671], ["O", 0.2449, 0.8845, 0.4707], ["Zr", 0.2184, 0.9158, 0.7264], ["O", 0.787, 0.4133, 0.7114], ["Zr", 0.8902, 0.7494, 0.2842], ["O", 0.6164, 0.194, 0.5802], ["O", 0.674, 0.5921, 0.2721], ["O", 0.5825, 0.1532, 0.6831], ["H", 0.3843, 0.3612, 0.2001], ["H", 0.6009, 0.5577, 0.2456], ["H", 0.8142, 0.8516, 0.1997], ["H", 0.3205, 0.971, 0.2566], ["H", 0.0624, 0.6671, 0.847], ["H", 0.6111, 0.5941, 0.9119], ["H", 0.9287, 0.1618, 0.8984], ["H", 0.1914, 0.3722, 0.779]]}, "structure_after_r2scan": {"lattice_angstrom": [[11.0, 0.0, 0.0], [-5.5, 9.526, 0.0], [0.0, 0.0, 25.698]], "sites_fractional": [["Mo", 0.0631, 0.6032, 0.0608], ["S", 0.7305, 0.2697, 0.9997], ["S", 0.73, 0.2704, 0.1214], ["Mo", 0.23, 0.9364, 0.0606], ["S", 0.8974, 0.6038, 0.9996], ["S", 0.8961, 0.6029, 0.1215], ["Mo", 0.0629, 0.1024, 0.0606], ["S", 0.73, 0.7709, 0.0003], ["S", 0.7284, 0.7688, 0.1208], ["Mo", 0.2296, 0.4365, 0.0608], ["S", 0.8964, 0.1033, 1.0], ["S", 0.8968, 0.1034, 0.1216], ["Mo", 0.3964, 0.7698, 0.0607], ["S", 0.0632, 0.4367, 0.0], ["S", 0.0632, 0.4366, 0.1218], ["Mo", 0.3962, 0.2693, 0.0604], ["S", 0.0631, 0.936, 0.9997], ["S", 0.0639, 0.9362, 0.1214], ["Mo", 0.5622, 0.6028, 0.0604], ["S", 0.2292, 0.2695, 0.9999], ["S", 0.2291, 0.2688, 0.1212], ["Mo", 0.7295, 0.9371, 0.0608], ["S", 0.3958, 0.6029, 0.9998], ["S", 0.3963, 0.6033, 0.1216], ["Mo", 0.5634, 0.1035, 0.0606], ["S", 0.2297, 0.7695, 0.9999], ["S", 0.2301, 0.77, 0.1216], ["Mo", 0.7307, 0.4368, 0.0601], ["S", 0.3965, 0.1028, 0.9997], ["S", 0.3967, 0.1033, 0.1214], ["Mo", 0.8968, 0.7698, 0.0606], ["S", 0.5629, 0.4363, 0.9996], ["S", 0.5645, 0.4364, 0.1205], ["Mo", 0.8968, 0.2702, 0.0608], ["S", 0.5631, 0.9366, 0.9999], ["S", 0.5628, 0.9369, 0.1216], ["Zr", 0.606, 0.538, 0.6699], ["O", 0.4042, 0.712, 0.4717], ["O", 0.3105, 0.0778, 0.3801], ["Zr", 0.2335, 0.0425, 0.5181], ["Zr", 0.7636, 0.1879, 0.5202], ["Zr", 0.4183, 0.7369, 0.6589], ["Mg", 0.1487, 0.5181, 0.5947], ["O", 0.3806, 0.4614, 0.4442], ["Zr", 0.6937, 0.8898, 0.5864], ["Zr", 0.8264, 0.6308, 0.8361], ["O", 0.2689, 0.9143, 0.5743], ["Zr", 0.3183, 0.2398, 0.7344], ["O", 0.9195, 0.3697, 0.5613], ["O", 0.118, 0.65, 0.5467], ["O", 0.6404, 0.7594, 0.5239], ["O", 0.5789, 0.6951, 0.6333], ["Zr", 0.9781, 0.146, 0.6385], ["O", 0.5833, 0.4184, 0.3922], ["Zr", 0.2181, 0.0929, 0.3103], ["O", 0.0054, 0.6751, 0.8683], ["O", 0.9762, 0.5088, 0.3341], ["O", 0.7928, 0.6828, 0.6879], ["O", 0.3685, 0.6768, 0.578], ["O", 0.4151, 0.1287, 0.7642], ["Zr", 0.6435, 0.2929, 0.7584], ["O", 0.1415, 0.179, 0.6791], ["O", 0.845, 0.93, 0.6403], ["Zr", 0.6278, 0.5837, 0.3508], ["O", 0.1915, 0.2893, 0.7818], ["Zr", 0.2358, 0.5329, 0.4249], ["O", 0.349, 0.3009, 0.335], ["O", 0.0752, 0.8502, 0.668], ["Zr", 0.571, 0.3502, 0.5355], ["O", 0.0486, 0.7163, 0.2507], ["O", 0.7023, 0.6358, 0.8894], ["O", 0.1355, 0.016, 0.7505], ["Zr", 0.892, 0.0489, 0.2843], ["O", 0.6156, 0.9838, 0.5127], ["O", 0.8361, 0.6784, 0.3507], ["O", 0.141, 0.7368, 0.7556], ["O", 0.735, 0.3475, 0.4915], ["O", 0.3394, 0.1292, 0.6686], ["O", 0.8845, 0.0503, 0.7293], ["O", 0.4256, 0.2131, 0.4797], ["O", 0.1327, 0.206, 0.2751], ["Zr", 0.3174, 0.8998, 0.3977], ["Zr", 0.6136, 0.8602, 0.4507], ["Zr", 0.8223, 0.7346, 0.4988], ["O", 0.6392, 0.4211, 0.6177], ["O", 0.8567, 0.2209, 0.6607], ["O", 0.3796, 0.4087, 0.675], ["Zr", 0.9416, 0.5216, 0.5033], ["Zr", 0.4398, 0.5674, 0.5191], ["O", 0.1736, 0.3952, 0.3666], ["O", 0.3113, 0.0466, 0.257], ["O", 0.3712, 0.8268, 0.2853], ["O", 0.6195, 0.5354, 0.5026], ["Zr", 0.9943, 0.3421, 0.3223], ["Zr", 0.3888, 0.2941, 0.4145], ["O", 0.4635, 0.5973, 0.3109], ["O", 0.9901, 0.5569, 0.6374], ["Zr", 0.2923, 0.2627, 0.6184], ["O", 0.8796, 0.8898, 0.2276], ["Zr", 0.6884, 0.0387, 0.7063], ["O", 0.0585, 0.5413, 0.4397], ["O", 0.8892, 0.2192, 0.2633], ["O", 0.9387, 0.172, 0.8568], ["O", 0.2023, 0.4521, 0.5069], ["O", 0.9221, 0.2107, 0.4705], ["O", 0.6925, 0.9045, 0.2977], ["O", 0.5418, 0.3973, 0.7355], ["O", 0.1379, 0.7943, 0.3562], ["O", 0.4161, 0.4242, 0.2247], ["O", 0.6001, 0.7267, 0.3924], ["O", 0.1483, 0.1514, 0.4656], ["Zr", 0.9291, 0.8764, 0.7165], ["O", 0.822, 0.9011, 0.4546], ["Zr", 0.9543, 0.2132, 0.7843], ["O", 0.8661, 0.095, 0.5644], ["O", 0.7373, 0.4311, 0.8141], ["O", 0.3941, 0.1753, 0.573], ["Mg", 0.967, 0.6285, 0.3882], ["Zr", 0.0507, 0.7575, 0.595], ["O", 0.8887, 0.6416, 0.4534], ["Zr", 0.1688, 0.6763, 0.2974], ["Zr", 0.4538, 0.0651, 0.6236], ["O", 0.8629, 0.6161, 0.5565], ["O", 0.2223, 0.5846, 0.6753], ["Zr", 0.0491, 0.5585, 0.7161], ["Zr", 0.0802, 0.2467, 0.5216], ["O", 0.8691, 0.7795, 0.7837], ["Zr", 0.2946, 0.4115, 0.2847], ["O", 0.0321, 0.4087, 0.763], ["O", 0.1305, 0.3274, 0.5998], ["O", 0.4077, 0.407, 0.5627], ["O", 0.5274, 0.934, 0.3945], ["Mg", 0.3143, 0.7862, 0.5261], ["Zr", 0.5067, 0.7983, 0.329], ["Mg", 0.9612, 0.0842, 0.4238], ["O", 0.351, 0.8852, 0.6698], ["O", 0.5511, 0.8419, 0.7202], ["O", 0.9256, 0.1404, 0.3564], ["Zr", 0.7952, 0.3618, 0.634], ["O", 0.1632, 0.4921, 0.274], ["O", 0.0096, 0.9492, 0.3143], ["O", 0.0213, 0.8683, 0.5326], ["O", 0.2987, 0.6933, 0.3727], ["O", 0.7419, 0.1641, 0.7703], ["O", 0.5817, 0.953, 0.6256], ["O", 0.1345, 0.1196, 0.5685], ["O", 0.2721, 0.901, 0.4709], ["Zr", 0.2482, 0.9328, 0.727], ["O", 0.8157, 0.4255, 0.71], ["Zr", 0.9088, 0.7555, 0.2788], ["O", 0.6405, 0.2064, 0.5793], ["O", 0.6941, 0.5967, 0.2693], ["O", 0.6066, 0.1702, 0.6829], ["H", 0.4102, 0.347, 0.2051], ["H", 0.6182, 0.5608, 0.2439], ["H", 0.804, 0.849, 0.2024], ["H", 0.3503, 0.9845, 0.2552], ["H", 0.0917, 0.7103, 0.8491], ["H", 0.6341, 0.5675, 0.9127], ["H", 0.9217, 0.1584, 0.8935], ["H", 0.2228, 0.3888, 0.7819]]}, "definitions": "The barrier for holes is the channel's valence edge less the insulator's, and that for electrons is the insulator's conduction edge less the channel's. By our own rule, the glass's valence edge passes over one filled level for every 20 anions, which in oxides usually puts it 0.2 to 0.7 eV under the highest, and with nitrogen can put it further. Its conduction edge passes over up to as many empty levels that are spread over fewer than ten atoms.", "run_times": ["r²SCAN and HSE06 on the channel in our DFT code, 2 runs (3 to 12 atoms): 8 to 30 s each on 16 vCPUs (AMD EPYC, Intel Xeon).", "melt, quench and vibrations of the glass with PET-MAD, 6 runs (104 atoms): 2,527 to 2,628 s each on 4 vCPUs (AMD EPYC).", "r²SCAN relaxation of the glass in our DFT code, 6 runs (104 atoms): 164 to 568 s each on 16 vCPUs (AMD EPYC).", "levels of the glass in our DFT code, once with HSE06 and twice with dielectric-dependent PBE0, 6 runs (104 atoms): 197 to 679 s each on 16 vCPUs (AMD EPYC, Intel Xeon).", "melt and quench of the film with PET-MAD, 16 runs (125 atoms): 1,475 to 3,517 s each on 4 vCPUs (AMD EPYC).", "relaxation of the sheet on the film with PET-MAD and D3, 16 runs (161 atoms): 392 to 826 s each on 4 vCPUs (AMD EPYC).", "r²SCAN+rVV10 relaxation of the stack in our DFT code, 16 runs (161 atoms): 52 to 155 s each on 16 vCPUs (AMD EPYC, Intel Xeon)."]}